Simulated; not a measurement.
{"formula": "Pd2PtAg", "space_group": "R-3m", "property": "orbital make-up of the electronic states", "method": {"name": "r²SCAN, with Löwdin's projections of the states", "program": "our DFT code", "known_error": "In our tests on 61 crystals, our DFT code and VASP agreed within 0.05 eV on a centre and 1 point on a share nine times in ten, but another choice of orbitals often changes a share by 10 to 60% of itself, and typically moves a centre by 0.1 eV, or by 0.3 for an early metal's d and 0.7 for a metal's p."}, "notes": ["Our DFT code projects the states on free atoms' orbitals, made orthogonal by Löwdin's method, and our own script averages over energy, so counts and shares are approximate.", "A shell's centre is the mean energy of the middle 80% of its filled states, over all its element's atoms, and its marks are the means around their 10% and 90% points. Its count includes its share of the bonds, so a formally empty shell has one too.", "Energies are from the Fermi level, and states are counted down to −12 eV. A shell may have gaps between its marks, so its centre is a mean and needn't be a level. Weight in a distant band can pull a mark far out, and the centre too.", "Densities of states are of both spins, and are converged to about 5%, except beside narrow peaks and in dips. Those at the Fermi level are averaged over about 0.1 eV, so beside a steep edge they take in its tail.", "The rest of the states lies in shells that aren't named, such as most elements' outer s, or in no orbital, as between the atoms. Most metals' empty p shells aren't projected on, so their neighbours' counts and shares take in part of that weight.", "These states are calculated without spin–orbit coupling, which would split Pt 5d."], "caution": "The crystal's structure or ground state is in some doubt; see the notes after the results.", "values": {"filled_shells": {"Pd 4d": {"electrons_per_atom": 9.3, "centre_eV": -2.36, "lower_mark_eV": -4.7, "upper_mark_eV": -0.5}, "Pt 5d": {"electrons_per_atom": 8.9, "centre_eV": -3.06, "lower_mark_eV": -5.4, "upper_mark_eV": -0.5}, "Ag 4d": {"electrons_per_atom": 9.8, "centre_eV": -4.41, "lower_mark_eV": -5.8, "upper_mark_eV": -2.4}}, "states_at_the_fermi_level_per_eV_per_atom": 0.99, "mean_states_per_eV_per_atom_in_ranges_from_the_fermi_level": {"−1.5 to 0 eV": 1.51, "−0.3 to 0 eV": 1.48, "0 to 0.3 eV": 0.76, "0 to 1.5 eV": 0.39}, "shares_at_the_fermi_level_percent": {"Pd 4d": 55, "Pt 5d": 35, "Ag 4d": 2, "the rest": 8}, "states_at_the_fermi_level_per_eV_per_atom_of_its_element": {"Pd 4d": 1.09, "Pt 5d": 1.39, "Ag 4d": 0.079}}, "structure": {"cell": {"a": 2.78, "c": 27.759}, "sites": [["Pd", "6c", 0, 0, 0.2509], ["Pt", "3a", 0, 0, 0], ["Ag", "3b", 0, 0, 0.5]], "relaxed_in": "r²SCAN", "starting_structure": "a calculated one from the Alexandria database"}, "ground_state": {"method": "r²SCAN", "program": "our DFT code", "energy_above_hull_meV_per_atom": 31, "magnetic_order": "ferromagnetic", "kind_of_order_is_decided_in_this_method": false}, "notes_on_the_results": {"notes": ["Within 1.5 eV of the Fermi level the density of states, per eV and atom and averaged over about 0.1 eV, is highest (1.89) at the lower end of that range. Within 1.5 eV of the Fermi level it is lowest (0.25) at the upper end of that range.", "The remaining notes are on the crystal's structure and ground state.", "The crystal lies 31 meV per atom above another structure of this formula, one from OQMD in space group Cmmm.", "The magnetic order is undecided, since the lowest states are too close to rank with confidence. DFT often gives a metal weak moments that the real one lacks, so this one's may not be real.", "Spin–orbit coupling takes the ground state's largest spin moment from 0.25 to 0.17 μB."]}, "run_times": {"this_property": ["Our DFT code, r²SCAN single point with density of states, 2 runs (4 atoms, 27×27×27 k-mesh for the density of states, spin-polarised): 73 s (15×15×15 k-mesh) and 3.0 min (22×22×22 k-mesh) on 16 vCPUs (Intel Xeon)."]}}